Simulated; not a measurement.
{"formula": "BiMnSe2I", "space_group": "C2/m", "property": "band gap and magnetic moments under pressure", "method": {"name": "r²SCAN+rVV10, from cells of slightly less and more volume with the shape and atoms relaxed, at 0 K", "program": "dft", "known_error": "In our tests of r²SCAN on nine mostly stiff crystals without moments, the gap's dE/d ln V was on average 1.0 eV from the measured one and its dE/dP 7 meV per GPa, though a soft crystal's error per GPa can be many times that, and those tests say nothing of a magnet's slopes."}, "notes": ["The slopes leave out spin–orbit coupling, which can change them.", "The remaining notes are on the crystal's structure and ground state.", "Without spin–orbit coupling, the gap in r²SCAN+rVV10 of a compound of Pb, Bi or Po can be far wider than the real one, as it is in PbTe and Bi₂Te₃.", "With spin–orbit coupling a gap in r²SCAN+rVV10 is usually too narrow, so it needn't be nearer the real one than the gap without.", "r²SCAN+rVV10 can choose the wrong magnetic order, or give one to a crystal that really has none."], "caution": "Some of these results are doubtful; see the notes after them.", "values": {"gap_slope_with_pressure_meV_per_GPa": 6.2, "gap_slope_with_log_volume_eV": -0.24, "least_direct_gap_slope_with_log_volume_eV": -1.03, "log_moment_slope_with_log_volume": 0.13, "hydrostatic_bulk_modulus_GPa": 38.2}, "structure": {"cell": {"a": 13.342, "b": 4.101, "c": 10.008, "beta": 91.6}, "sites": [["Bi", "4i", 0.2887, 0, 0.1916], ["Mn", "2a", 0, 0, 0], ["Mn", "2c", 0, 0, 0.5], ["Se", "4i", 0.0702, 0, 0.756], ["Se", "4i", 0.3642, 0, 0.9423], ["I", "4i", 0.363, 0, 0.5702]], "relaxed_in": "r²SCAN+rVV10", "starting_structure": "a calculated one from the Materials Project"}, "ground_state": {"method": "r²SCAN+rVV10", "program": "dft", "energy_above_hull_meV_per_atom": 4, "band_gap_eV": 1.54, "band_gap_with_spin_orbit_eV": 1.03, "magnetic_order": "antiferromagnetic"}, "notes_on_the_results": {"notes": ["With 2% less and more volume (steps of 0.02 in ln V), and the shape and atoms relaxed, in the same magnetic order, the pressure changes by +0.81 and −0.71 GPa, which is a bulk modulus of 38.2 GPa. Each 1% of volume changes a by 0.39%, b by 0.19% and c by 0.42%, and the angles too.", "The r²SCAN+rVV10 gap changes by +3 meV when squeezed and by −7 meV when stretched, so dE/d ln V is −0.24 eV and dE/dP is 6.2 meV per GPa. The two sides differ, so that slope is rough.", "The least direct gap changes by +19 meV when squeezed and by −22 meV when stretched, so its dE/d ln V is −1.03 eV and its dE/dP is 27.0 meV per GPa.", "The integral of the spin density's size, which is 0.96 μB per atom, changes by −0.28% when squeezed and by +0.26% when stretched, so d ln m/d ln V is 0.13.", "A slope of under 1 eV in the volume is within the method's error, so even its sign is unsure.", "The remaining notes are on the crystal's structure and ground state.", "The ground state's band edges weren't searched for again with spin–orbit coupling, so its gap with that may be too wide."]}, "run_times": {"this_property": ["r²SCAN+rVV10 relaxation in a fixed cell, 9 runs (20 atoms, 72 k-points, spin-polarised): from 51 s (3 steps) to 99 s (6 steps) on 16 vCPUs (AMD EPYC), summing to 11 min.", "r²SCAN+rVV10 single point with band energies, 3 runs (20 atoms, 72 k-points, spin-polarised): from 50 s (bands at 55 k-points) to 75 s (bands at 51 k-points) on 16 vCPUs (AMD EPYC), summing to 3.0 min.", "Together these used 3.8 vCPU-hours."]}}